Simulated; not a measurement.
{"property": "adsorption energy", "adsorbate": "InMe3", "adsorbate_name": "trimethylindium", "adsorbate_formula": "C3H9In", "surface": "bare Ru(0001)", "series": ["Adsorption of the compounds MMe3 on bare Ru(0001), changing the central atom M", "Adsorption of InMe3 on the close-packed faces of bare metals, changing the metal", "Adsorption of InMe3 on the metals, nitrides and oxides that meet in selective deposition, changing the surface", "Adsorption of InMe3 on Ru(0001), changing how the surface is ended"], "definition": "The energy of the slab with one adsorbate, less those of the relaxed clean slab and the free adsorbate, so that a negative one means binding. It has no zero-point, thermal or spin–orbit term.", "method": "Plane-wave PAW DFT, with a dipole correction and Gaussian smearing of 0.2 eV, extrapolated to none. r²SCAN+rVV10 relaxed the slabs at a cutoff of 570 eV with a shifted 2×2 mesh, and their energies are single points with a shifted 3×3 mesh. rev-vdW-DF2 and vdW-DF2 each relaxed the lowest structure and its references again, with no search of its own (so a looser form may be lower in it) and with the slab scaled to its own lattice, at 510 eV (570 for vdW-DF2). The free adsorbate is in a box, at Γ with 0.01 eV of smearing, relaxed from a conformer that the learned potential OrbMol chose. The DFT code's cutoffs are the middle of a smooth edge, and its single points have its search for lower electronic states. The slab's runs have no spin.", "slab": "The slab was cut from the bulk crystal, with 4 atomic layers. The lowest 2 are held at the bulk's places. Its cell has 64 Ru, and one adsorbate on one side, which is 0.99 per nm².", "search": "The learned potential PET-MAD with D3 and another learned potential proposed poses from 240 starts and 48 further moves. DFT took a few steps in 20 trials, and went on to relax 7. The search was for the whole molecule, and didn't look for its reactions, whose products may lie much lower. Starts were put in contact, so a barrier may lie between the gas and a structure here.", "known_errors": "Against 21 measured energies of atoms, CH₃, CO and NO on late transition metals, most at a higher coverage than ours, r²SCAN+rVV10 failed our check. It missed them by 0.55 eV on average (23% of their mean), always binding too strongly, and changes between like cases by 0.14 eV (38%). The other methods' errors in the energies were 20% in rev-vdW-DF2, 8% in vdW-DF2 and 8% in RPBE. For CO and NO alone r²SCAN+rVV10's error was 51%, and it put CO on another site on 4 of 5 metals where it is measured on top. None of those adsorbates had In. Against the RPA on its own structures, on Cu, Ru, Mo and TiN, r²SCAN+rVV10 bound molecules more strongly by 0.42 eV on average (44%, in 38 cases), and atoms and radicals by 0.45 eV (12%, in 17). rev-vdW-DF2 did so by 21% and 13%. In 70 random cases, two searches that were at least as thorough as this one differed by over 0.05 eV in five (by up to 1.2 eV, or about 50%), and in a sixth only one of them found a minimum with the molecule whole. So a lower structure is missed in a few per cent or more. In 25 cases, 1.3 to 2 times the area moved the energy by 0.02 eV on average (1%), and 0.19 at most. On ten metallic faces two more held layers moved CO's and O's energies by 0.06 eV on average (2%), and by 0.13 at most.", "outcome": "No start stayed whole when DFT relaxed it, even one that began with no bond to the surface, so there is no value for the whole adsorbate. The rest is for the lowest product of those starts or of the same at other sites, which needn't be the lowest that there is.", "energy_of_that_product_eV": {"r²SCAN+rVV10": -4.24, "rev-vdW-DF2": -3.86, "vdW-DF2": -2.23}, "agreement": "The 3 functionals agree on the sign. They span 2.01 eV, or 47% of r²SCAN+rVV10's value.", "in_r²SCAN+rVV10": {"geometry": {"about": "A bond here is a distance within 0.4 Å of the sum of two covalent radii, or 0.3 Å with H.", "binding": "It is split into CH3In (bonded to the surface's Ru) and 2 × CH3 (bonded to the surface's Ru). Within the adsorbate 2 In–C bonds opened.", "bonds_to_the_surface": {"adsorbate In (which had bonds to 3 C) to surface Ru": {"ang": [2.69, 2.75, 2.8], "bond_index_ICOBI": [0.46, 0.41, 0.39]}, "adsorbate C (which had bonds to 3 H and 1 In) to surface Ru": {"ang": [2.28, 2.29, 2.29, 2.29, 2.29, 2.29], "bond_index_ICOBI": [0.29, 0.29, 0.28, 0.29, 0.28, 0.28]}}, "height_of_its_lowest_C_over_the_outermost_Ru_ang": 1.71, "its_most_changed_bonds_free_and_adsorbed_ang": {"C–H": [[1.089, 1.114], [1.09, 1.115], [1.092, 1.117], [1.089, 1.113]], "In–C": [[2.169, 2.153]]}, "largest_move_in_the_slab_but_for_H_ang": {"Ru": 0.05}, "shortest_distance_to_its_periodic_images_ang": 5.47}, "rVV10's_term_within_the_whole_eV": -0.72, "bader_charges_e": {"net_on_the_adsorbate's_atoms": -0.32, "at_its_closest_bonds_before_and_after": {"adsorbate In (which had bonds to 3 C)": [1.23, 0.7], "adsorbate C (which had bonds to 3 H and 1 In)": [-0.38, -0.42], "surface Ru": [-0.06, -0.19]}}, "dipole_of_the_free_adsorbate_debye": 0.01, "work_function_clean_and_covered_eV": [5.15, 4.14], "d_band_centre_of_the_clean_site_from_the_fermi_level_eV": {"Ru": -1.59}, "other_relaxed_structures": [{"binding": "It is split into CH3In (bonded to the surface's Ru) and 2 × CH3 (bonded to the surface's Ru). Within the adsorbate 2 In–C bonds opened.", "energy_from_the_same_zero_eV": -3.98}], "structure": {"about": "In Å, from the slab's nearest atom, with z along the outward normal.", "cell_ang": [[10.788, 0.0, 0.0], [-5.394, 9.343, 0.0], [0.0, 0.0, 27.0]], "adsorbate": ["In -5.54 1.56 2.22", "C -5.50 1.53 4.38", "H -4.48 1.68 4.73", "H -5.88 0.57 4.73", "H -6.14 2.33 4.76", "C -1.33 3.92 1.70", "H -1.34 2.89 2.13", "H -2.23 4.43 2.12", "H -0.44 4.43 2.13", "C -1.34 -0.77 1.70", "H -0.43 -0.26 2.11", "H -2.22 -0.25 2.14", "H -1.33 -1.80 2.13"], "nearest_atoms_of_the_slab": ["Ru 0.00 0.00 0.00", "Ru -2.67 4.68 0.00", "Ru -1.34 -2.30 0.00", "Ru -0.01 4.68 0.00", "Ru -1.34 2.40 -0.01", "Ru -2.67 0.00 0.00", "Ru -6.76 2.38 -0.03", "Ru -5.38 -0.01 -0.03", "Ru -4.05 2.35 -0.01", "Ru 1.39 -2.33 -0.03", "Ru -1.34 7.06 -0.03", "Ru -4.06 -2.33 -0.03", "Ru 1.39 2.34 -0.03", "Ru -8.06 0.02 -0.02", "Ru -5.39 4.67 -0.03", "Ru -2.67 -4.66 -0.03"]}}, "as_the_other_functionals_relaxed_it": {"rev-vdW-DF2": {"lattice_longer_by_percent": 0.5, "bond_from_its_In_to_Ru_ang": 2.71}, "vdW-DF2": {"lattice_longer_by_percent": 3.6, "bond_from_its_In_to_Ru_ang": 2.79}}, "orbital_levels_from_the_vacuum_eV": {"about": "An empty level within 1.2 eV of the vacuum is left out.", "r²SCAN+rVV10": {"free_adsorbate": {"highest_filled": -6.04, "lowest_empty": -1.29}}}, "runs_below": "They are those on the slab with its adsorbate, and any that ran out of memory. The references' had like inputs, and are left out with their warnings. The first steps were stopped after six on purpose, which the DFT code can call a failure.", "run_times": ["relaxations with a learned potential, and not DFT (77 atoms): 45 s on one shared H100.", "search for poses with the learned potential PET-MAD-S 1.6.0 and D3 (77 atoms): 1,277 s on 16 vCPUs (AMD EPYC).", "r²SCAN+rVV10 first steps from several poses in the DFT code, 6 runs (77 atoms): 644 to 1,570 s each on 8 vCPUs (AMD EPYC).", "r²SCAN+rVV10 relaxation, 7 runs (77 atoms): 102 to 1,927 s each on 8 vCPUs (AMD EPYC, Intel Xeon).", "r²SCAN+rVV10 single point, 2 runs (77 atoms): 446 to 926 s each on 8 vCPUs (AMD EPYC).", "rev-vdW-DF2 relaxation (77 atoms): 270 s on 8 vCPUs (AMD EPYC).", "rev-vdW-DF2 single point (77 atoms): 145 s on 8 vCPUs (AMD EPYC).", "vdW-DF2 relaxation (77 atoms): 348 s on 8 vCPUs (AMD EPYC).", "vdW-DF2 single point (77 atoms): 117 s on 8 vCPUs (AMD EPYC)."]}